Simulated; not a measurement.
{"formula": "RbCaSbCl6", "space_group": "P312", "property": "relaxed structure and formation energy", "method": {"name": "r²SCAN+rVV10", "program": "dft"}, "notes": ["A learned potential took the relaxation's first steps, and DFT finished it. No distortion of lower symmetry was looked for, except any that an order of spins or orbitals brings, so the crystal may be unstable against one.", "The values with spin–orbit coupling rest on a further run, with no atom moved. All the others leave it out.", "The hull is built from a list of measured and predicted phases of these elements, in the same method. Most of those were relaxed by a learned potential and then loosely by DFT, which in a few left the potential's cell as it was.", "The formation energy is relative to bcc Rb, fcc Ca, rhombohedral Sb and Cl₂ molecules.", "Our list of phases has no other structure of this formula, so none was compared.", "The gap of a halide in r²SCAN+rVV10 is typically 25 to 35% too narrow, by our tests.", "With spin–orbit coupling a gap in r²SCAN+rVV10 is usually too narrow, so it needn't be nearer the real one than the gap without."], "structure": {"cell": {"a": 7.045, "c": 6.826}, "sites": [["Rb", "1a", 0, 0, 0], ["Ca", "1d", "1/3", "2/3", 0.5], ["Sb", "1f", "2/3", "1/3", 0.5], ["Cl", "6l", 0.3777, 0.0069, 0.7244]], "relaxed_in": "r²SCAN+rVV10", "before_relaxation": {"source": "a calculated one from the Alexandria database", "space_group": "P312", "cell": {"a": 7.131, "c": 7.25}, "sites": [["Rb", "1a", 0, 0, 0], ["Ca", "1d", "1/3", "2/3", 0.5], ["Sb", "1f", "2/3", "1/3", 0.5], ["Cl", "6l", 0.376, 0.0081, 0.7114]]}}, "values": {"formation_energy_eV_per_atom": -1.92, "energy_above_hull_meV_per_atom": 42, "cohesive_energy_eV_per_atom": 3.44, "band_gap_eV": 3.78, "gap_is_direct": true, "least_direct_gap_eV": 3.78, "density_g_per_cm3": 2.6, "volume_Å3_per_atom": 32.6, "magnetic_order": "none", "formation_energy_with_spin_orbit_eV_per_atom": -1.915, "band_gap_with_spin_orbit_eV": 3.48, "least_direct_gap_with_spin_orbit_eV": 3.48, "dimensions_of_bonding": 3, "is_polar": false, "nearest_neighbours_Å": {"Sb–Cl": 2.66, "Ca–Cl": 2.73, "Rb–Cl": 3.24}, "neighbours": {"Rb": "6 Cl at 3.24 Å [RbCl₆ octahedron]", "Ca": "6 Cl at 2.73 Å [CaCl₆ octahedron, angles 81 to 97°]", "Sb": "6 Cl at 2.66 Å [SbCl₆ octahedron, angles 83 to 97°]", "Cl": "1 Sb at 2.66 Å, 1 Ca at 2.73 Å and 1 Rb at 3.24 Å"}, "lowest_mixture_of_other_formulas": [{"formula": "RbSb2Cl7", "space_group": "P-1", "share_of_atoms": 0.556, "formation_energy_eV_per_atom": -1.367, "structure_is_by_analogy": true}, {"formula": "RbCaCl3", "space_group": "Pnma", "share_of_atoms": 0.278, "formation_energy_eV_per_atom": -2.646, "structure_is_from": "Alexandria"}, {"formula": "CaCl2", "space_group": "Pbca", "share_of_atoms": 0.167, "formation_energy_eV_per_atom": -2.808, "structure_is_by_analogy": true}], "energy_above_that_mixture_meV_per_atom": 42}, "notes_on_the_results": {"notes": ["Through its 6 Cl, Ca shares edges with 3 Sb. Through its 6 Cl, Sb shares edges with 3 Ca. That count leaves out Rb.", "The CaCl₂ in the mixture lies 10 meV per atom below a measured form, which is in space group Pnnm (COD 1011280).", "No moments survive from a start with parallel spins.", "The band gap is direct, at a point near k = (0.33, 0.33, 0.22). Here k is in the reciprocal axes of the conventional cell."], "on_the_method": {"known_error": "On compounds with a large volume per atom in our tests, it missed measured formation enthalpies by 0.06 eV per atom and volumes by 1.7% on average. Its competing phases and elements may have used any of our builds. Put on one zero, their energies agreed within 0.13 meV per atom in nine of ten, but about one magnetic run in fifty ended in another state."}}, "run_times": {"relaxation_and_ground_state": ["The learned potential PET-MAD, first guess at the structure, which DFT may not use (9 atoms): 10 s on 4 vCPUs (Intel Xeon).", "r²SCAN+rVV10 single point, 3 runs (9 atoms): from 5 s (3×3×3 k-mesh) to 16 s (150 k-points) on 4 vCPUs, summing to 33 s.", "r²SCAN+rVV10 relaxation (9 atoms, 4×4×4 k-mesh, 7 steps): 14 s on 4 vCPUs (AMD EPYC).", "r²SCAN+rVV10 single point with band energies, 2 runs (9 atoms, 4×4×4 k-mesh): 7 s (bands at 8 k-points) and 21 s (bands at 35 k-points) on 4 vCPUs (Intel Xeon).", "r²SCAN+rVV10+SOC single point with band energies, 2 runs (9 atoms, 3×3×3 k-mesh): 6 s (bands at 9 k-points) and 7 s (with a search for the band edges over many further k-points) on 16 vCPUs (AMD EPYC).", "Together these used 9.1 vCPU-minutes."]}}